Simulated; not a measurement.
{"formula": "C12H16GaNO5W", "space_group": "P-1", "property": "electric field gradients and quadrupole couplings", "method": {"name": "r²SCAN+rVV10", "program": "dft", "known_error": "In our tests on 74 crystals, 83 quadrupole couplings of various elements lay typically 10% from the measured ones, and within 25% four times in five, though small ones can be far off."}, "notes": ["The gradients are for atoms at rest. Vzz is the tensor's principal value of largest size. A coupling is the size of eQVzz/h, for the isotope's tabulated quadrupole moment Q (Stone, IAEA, INDC(NDS)-0833, 2021). A site's number counts its element's sites in the structure's order.", "Spin–orbit coupling is left out, which can move the gradients at and beside W. In our tests it moved some heavy elements' by next to nothing, and Bi's in Bi₂Se₃ by over half.", "We haven't compared a gradient at W with measurement, so the known error doesn't cover it.", "Our tests had no ²H, and no ¹⁴N in a molecule. Where water or a CH₃, NH₃ or NH₄ group turns, a measured coupling is an average, and can be far smaller.", "The remaining notes are on the crystal's structure and ground state.", "In a crystal of molecules, the gap in r²SCAN+rVV10 was typically 35 to 45% narrower than by G₀W₀ in our tests."], "caution": "Some of these results are doubtful; see the notes after them.", "values": {"sites": {"N": {"Vzz_1e21_V_per_m2": -5.75, "asymmetry": 0.02, "isotope": "14N", "quadrupole_coupling_size_MHz": 2.84, "highest_NQR_line_MHz": 2.14}, "H1": {"Vzz_1e21_V_per_m2": 2.76, "asymmetry": 0.01, "isotope": "2H", "quadrupole_coupling_size_MHz": 0.191, "highest_NQR_line_MHz": 0.143}, "H2": {"Vzz_1e21_V_per_m2": 2.72, "asymmetry": 0.05, "isotope": "2H", "quadrupole_coupling_size_MHz": 0.188, "highest_NQR_line_MHz": 0.143}, "H3": {"Vzz_1e21_V_per_m2": 2.69, "asymmetry": 0.05, "isotope": "2H", "quadrupole_coupling_size_MHz": 0.186, "highest_NQR_line_MHz": 0.142}, "H4": {"Vzz_1e21_V_per_m2": 2.76, "asymmetry": 0.02, "isotope": "2H", "quadrupole_coupling_size_MHz": 0.191, "highest_NQR_line_MHz": 0.144}, "H5": {"Vzz_1e21_V_per_m2": 2.76, "asymmetry": 0.02, "isotope": "2H", "quadrupole_coupling_size_MHz": 0.191, "highest_NQR_line_MHz": 0.144}, "H6": {"Vzz_1e21_V_per_m2": 2.79, "asymmetry": 0.02, "isotope": "2H", "quadrupole_coupling_size_MHz": 0.193, "highest_NQR_line_MHz": 0.145}, "H7": {"Vzz_1e21_V_per_m2": 2.78, "asymmetry": 0.0, "isotope": "2H", "quadrupole_coupling_size_MHz": 0.192, "highest_NQR_line_MHz": 0.144}, "H8": {"Vzz_1e21_V_per_m2": 2.71, "asymmetry": 0.06, "isotope": "2H", "quadrupole_coupling_size_MHz": 0.188, "highest_NQR_line_MHz": 0.143}, "H9": {"Vzz_1e21_V_per_m2": 2.75, "asymmetry": 0.02, "isotope": "2H", "quadrupole_coupling_size_MHz": 0.19, "highest_NQR_line_MHz": 0.144}, "H10": {"Vzz_1e21_V_per_m2": 2.71, "asymmetry": 0.06, "isotope": "2H", "quadrupole_coupling_size_MHz": 0.188, "highest_NQR_line_MHz": 0.144}, "H11": {"Vzz_1e21_V_per_m2": 2.75, "asymmetry": 0.01, "isotope": "2H", "quadrupole_coupling_size_MHz": 0.19, "highest_NQR_line_MHz": 0.143}, "H12": {"Vzz_1e21_V_per_m2": 2.69, "asymmetry": 0.07, "isotope": "2H", "quadrupole_coupling_size_MHz": 0.186, "highest_NQR_line_MHz": 0.143}, "H13": {"Vzz_1e21_V_per_m2": 1.05, "asymmetry": 0.52, "isotope": "2H", "quadrupole_coupling_size_MHz": 0.073, "highest_NQR_line_MHz": 0.064}, "H14": {"Vzz_1e21_V_per_m2": 1.11, "asymmetry": 0.03, "isotope": "2H", "quadrupole_coupling_size_MHz": 0.077, "highest_NQR_line_MHz": 0.058}, "H15": {"Vzz_1e21_V_per_m2": 2.72, "asymmetry": 0.06, "isotope": "2H", "quadrupole_coupling_size_MHz": 0.188, "highest_NQR_line_MHz": 0.144}, "H16": {"Vzz_1e21_V_per_m2": 1.13, "asymmetry": 0.03, "isotope": "2H", "quadrupole_coupling_size_MHz": 0.078, "highest_NQR_line_MHz": 0.059}, "Ga": {"Vzz_1e21_V_per_m2": -18.0, "asymmetry": 0.71, "Vzz_axis": "at 27° to the line to its nearest atom, an H", "isotope": "69Ga", "quadrupole_coupling_size_MHz": 74.2, "highest_NQR_line_MHz": 40.1}, "W": {"Vzz_1e21_V_per_m2": 16.3, "asymmetry": 0.22}, "C1": {"Vzz_1e21_V_per_m2": 3.05, "asymmetry": 0.25}, "C2": {"Vzz_1e21_V_per_m2": 0.86, "asymmetry": 0.76}, "C3": {"Vzz_1e21_V_per_m2": -0.5, "asymmetry": 0.07}, "C4": {"Vzz_1e21_V_per_m2": 0.84, "asymmetry": 0.8}, "C5": {"Vzz_1e21_V_per_m2": -6.8, "asymmetry": 0.05}, "C6": {"Vzz_1e21_V_per_m2": 0.84, "asymmetry": 0.78}, "C7": {"Vzz_1e21_V_per_m2": 3.07, "asymmetry": 0.28}, "C8": {"Vzz_1e21_V_per_m2": 3.14, "asymmetry": 0.29}, "C9": {"Vzz_1e21_V_per_m2": -6.92, "asymmetry": 0.0}, "C10": {"Vzz_1e21_V_per_m2": -6.74, "asymmetry": 0.05}, "C11": {"Vzz_1e21_V_per_m2": -6.28, "asymmetry": 0.05}, "C12": {"Vzz_1e21_V_per_m2": -6.63, "asymmetry": 0.08}, "O1": {"Vzz_1e21_V_per_m2": -1.57, "asymmetry": 0.3, "isotope": "17O", "quadrupole_coupling_size_MHz": 0.974, "highest_NQR_line_MHz": 0.287}, "O2": {"Vzz_1e21_V_per_m2": -1.57, "asymmetry": 0.31, "isotope": "17O", "quadrupole_coupling_size_MHz": 0.975, "highest_NQR_line_MHz": 0.287}, "O3": {"Vzz_1e21_V_per_m2": -1.97, "asymmetry": 0.09, "isotope": "17O", "quadrupole_coupling_size_MHz": 1.22, "highest_NQR_line_MHz": 0.364}, "O4": {"Vzz_1e21_V_per_m2": 1.32, "asymmetry": 1.0, "isotope": "17O", "quadrupole_coupling_size_MHz": 0.818, "highest_NQR_line_MHz": 0.216}, "O5": {"Vzz_1e21_V_per_m2": 0.56, "asymmetry": 0.41, "isotope": "17O", "quadrupole_coupling_size_MHz": 0.348, "highest_NQR_line_MHz": 0.101}}}, "structure": {"cell": {"a": 6.874, "b": 10.265, "c": 11.245, "alpha": 79.13, "beta": 85.21, "gamma": 73.56}, "sites": [["N", "2i", 0.1954, 0.1591, 0.3013], ["H", "2i", -0.0014, 0.4134, 0.439], ["H", "2i", -0.0093, 0.8979, 0.5542], ["H", "2i", 0.0292, 0.9449, 0.692], ["H", "2i", 0.0833, 0.644, 0.9198], ["H", "2i", 0.1007, 0.4372, 0.1044], ["H", "2i", 0.1367, 0.4823, 0.3166], ["H", "2i", 0.1986, 0.5134, 0.7516], ["H", "2i", 0.145, 0.1401, 0.1259], ["H", "2i", 0.2655, 0.7048, 0.5987], ["H", "2i", 0.2632, 0.2113, 0.461], ["H", "2i", 0.2781, 0.7395, 0.7451], ["H", "2i", 0.3366, 0.2211, 0.1369], ["H", "2i", 0.333, 0.9344, 0.2154], ["H", "2i", 0.3642, 0.9156, 0.4652], ["H", "2i", 0.3885, 0.2748, 0.3288], ["H", "2i", 0.38, 0.9831, 0.7055], ["Ga", "2i", 0.4202, 0.978, 0.3348], ["W", "2i", 0.3928, 0.7501, 0.205], ["C", "2i", 0.0046, 0.8623, 0.6516], ["C", "2i", 0.0267, 0.3573, 0.1444], ["C", "2i", 0.0813, 0.6111, 0.7357], ["C", "2i", 0.0729, 0.3961, 0.3515], ["C", "2i", 0.1222, 0.7537, 0.2952], ["C", "2i", 0.1761, 0.7279, 0.6809], ["C", "2i", 0.1843, 0.2154, 0.169], ["C", "2i", 0.2433, 0.2598, 0.3662], ["C", "2i", 0.2588, 0.8376, 0.0419], ["C", "2i", 0.3293, 0.2393, 0.8661], ["C", "2i", 0.4299, 0.5656, 0.1611], ["C", "2i", 0.4681, 0.3423, 0.6365], ["O", "2i", 0.0261, 0.2429, 0.6484], ["O", "2i", 0.1687, 0.2349, 0.9007], ["O", "2i", 0.1874, 0.8842, 0.9495], ["O", "2i", 0.3859, 0.3982, 0.5485], ["O", "2i", 0.4521, 0.459, 0.1339]], "relaxed_in": "r²SCAN+rVV10", "starting_structure": "a measured one from the Crystallography Open Database"}, "ground_state": {"method": "r²SCAN+rVV10", "program": "dft", "energy_above_hull_meV_per_atom": 319, "magnetic_order": "none"}, "notes_on_the_results": {"notes": ["By Löwdin's projections, Ga's p orbital along the axis of Vzz holds 0.79 electrons, and the two across it 0.48 each on average. These counts move charge from anions to cations, so they compare only between sites with like neighbours, and to about 0.03 electron. In our tests such counts followed large changes of a gradient, but not always those of about 10%.", "Where the asymmetry is near 1, Vzz's sign and axis say little.", "The remaining notes are on the crystal's structure and ground state.", "Its volume ends 7% smaller than in the measured structure from which it began. The calculation leaves out thermal and zero-point expansion."]}, "run_times": {"this_property": ["r²SCAN+rVV10 single point with electric field gradients (72 atoms, 60 k-points): 48 s on 16 vCPUs (Intel Xeon).", "r²SCAN+rVV10 single point (72 atoms, 60 k-points): 1.7 min on 16 vCPUs (Intel Xeon).", "Together these used 39 vCPU-minutes."]}}